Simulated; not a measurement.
{"formula": "BaCaAs2O7", "space_group": "P-1", "property": "Seebeck coefficient against doping and temperature", "of": {"carriers": "electrons"}, "method": {"name": "Boltzmann equation at a constant relaxation time, on HSE06's bands with spin–orbit coupling, as our own script fitted them to its levels and r²SCAN's", "program": "The DFT code and BoltzTraP2 26.3.1", "known_error": "In our only tests with gaps over 1 eV in r²SCAN, on three oxides and TiCoSb, whose gaps reach 2.2 eV, it fell short of all 14 measured coefficients, typically by a third."}, "notes": ["BoltzTraP2 interpolated the bands from 177 k-points that symmetry leaves distinct, and misses further points near the edges by about 1 meV.", "Each mass is that of one parabolic band with as many electrons and the same conductivity or Seebeck coefficient.", "The values without an axis are for grains of all orientations side by side. In so low a symmetry the axes are the conductivity's principal ones, which are found anew at each doping and temperature.", "While one sign of carrier conducts, the coefficient depends on how the relaxation time changes with energy, and not on its length. The second set of values has scattering in proportion to the density of states, which in doped crystals missed measurements by more, nearly always falling short, and sometimes had the wrong sign.", "The highest power factor is sought among the dopings of 10¹⁷ to 10²¹ per cm³ that give the coefficient the carriers' own sign, and leave the Fermi level within 0.5 eV of the gap.", "Doping only moves the Fermi level in the static crystal's bands, which is crude at 10²¹ per cm³. Phonon drag and polarons are left out, and whether the crystal can be so doped or so heated isn't calculated.", "The remaining notes are on the crystal's structure and ground state.", "The gap in r²SCAN is typically 20 to 30% too narrow, by our tests."], "caution": "Some of these results are doubtful; see the notes after them.", "values": {"net_doping_per_cm3": [1e+18, 1e+19, 1e+20, 1e+21], "seebeck_coefficient_microvolt_per_K": {"300 K": [-399, -209, -66, null], "600 K": [-490, -294, -122, null], "900 K": [-544, -347, -164, null]}, "seebeck_coefficient_with_scattering_by_density_of_states_microvolt_per_K": {"300 K": [-350, -166, -41, null], "600 K": [-439, -245, -82, null], "900 K": [-490, -294, -116, null]}, "seebeck_coefficient_by_axis_microvolt_per_K": {"best conducting": {"300 K": [-399, -209, -67, null], "600 K": [-490, -294, -122, null], "900 K": [-544, -347, -164, null]}, "second": {"300 K": [-400, -209, -67, null], "600 K": [-490, -295, -122, null], "900 K": [-544, -348, -165, null]}, "third": {"300 K": [-399, -209, -66, null], "600 K": [-489, -294, -121, null], "900 K": [-543, -346, -163, null]}}, "conductivity_over_relaxation_time_1e18_per_ohm_m_s": {"300 K": [0.057, 0.57, 5.4, null], "600 K": [0.055, 0.55, 5.2, null], "900 K": [0.053, 0.53, 5.0, null]}, "conductivity_over_relaxation_time_by_axis_1e18_per_ohm_m_s": {"best conducting": {"300 K": [0.063, 0.63, 5.9, null], "600 K": [0.061, 0.6, 5.8, null], "900 K": [0.058, 0.58, 5.6, null]}, "second": {"300 K": [0.057, 0.57, 5.3, null], "600 K": [0.055, 0.55, 5.2, null], "900 K": [0.053, 0.52, 5.0, null]}, "third": {"300 K": [0.052, 0.52, 4.8, null], "600 K": [0.05, 0.5, 4.7, null], "900 K": [0.048, 0.47, 4.5, null]}}, "fermi_level_above_the_conduction_band_bottom_eV": {"300 K": [-0.05, 0.02, 0.15, null], "600 K": [-0.17, -0.04, 0.14, null], "900 K": [-0.3, -0.11, 0.11, null]}, "conductivity_mass_in_electron_masses": {"300 K": [0.49, 0.49, 0.53, null], "600 K": [0.51, 0.51, 0.54, null], "900 K": [0.53, 0.54, 0.56, null]}, "seebeck_mass_in_electron_masses": {"300 K": [0.48, 0.48, 0.49, null], "600 K": [0.49, 0.49, 0.49, null], "900 K": [0.49, 0.49, 0.5, null]}, "highest_power_factor_over_relaxation_time_1e10_W_per_m_K2_s": {"300 K": 2.8, "600 K": 7.8, "900 K": 14}, "doping_at_that_power_factor_per_cm3": {"300 K": 3e+19, "600 K": 8e+19, "900 K": 1e+20}, "seebeck_coefficient_at_that_power_factor_microvolt_per_K": {"300 K": -136, "600 K": -136, "900 K": -138}, "gap_of_these_bands_eV": 5.77}, "structure": {"cell": {"a": 5.942, "b": 7.29, "c": 7.833, "alpha": 101.17, "beta": 90.28, "gamma": 95.83}, "sites": [["Ba", "2i", 0.22, 0.2685, 0.4336], ["Ca", "2i", 0.195, 0.1611, 0.8966], ["As", "2i", 0.2844, 0.6661, 0.8946], ["As", "2i", 0.3, 0.7704, 0.3112], ["O", "2i", 0.0824, 0.9013, 0.321], ["O", "2i", 0.0892, 0.8181, 0.8868], ["O", "2i", 0.2212, 0.4514, 0.7776], ["O", "2i", 0.2705, 0.6132, 0.1075], ["O", "2i", 0.2817, 0.6375, 0.462], ["O", "2i", 0.4499, 0.1015, 0.681], ["O", "2i", 0.4549, 0.233, 0.1254]], "relaxed_in": "r²SCAN", "starting_structure": "a guess, made by putting other elements into another crystal's structure, and relaxing or resizing it with learned potentials"}, "ground_state": {"method": "r²SCAN", "program": "dft", "energy_above_hull_meV_per_atom": 0, "magnetic_order": "none"}, "notes_on_the_results": {"notes": ["The bands are r²SCAN's, corrected by a fit to HSE06's own levels at 37 k-points. Near the edges the fit misses a point that is left out of it by about 3 meV, on average.", "The bands have a gap of 5.77 eV, against a gap of 4.56 eV in r²SCAN with spin–orbit coupling.", "Within 0.3 eV of their bottom, the conduction bands have minima at Γ (one valley).", "A null Seebeck coefficient at one doping is where the Fermi level would lie over 0.5 eV beyond the gap, which wasn't calculated."]}, "run_times": {"this_property": ["r²SCAN+SOC single point with band energies, 6 runs (22 atoms, 36 k-points): from 30 s (bands at 7 k-points) to 83 s (bands at 71 k-points) on 16 vCPUs, summing to 5.5 min.", "Gaussian-process model of a hybrid's correction to the bands, 3 runs: 1 to 2 s each on 4 vCPUs (AMD EPYC), summing to 4 s.", "HSE06+SOC single point with band energies, 3 runs (22 atoms, 12 k-points, light settings): from 64 s (bands at 9 k-points) to 2.8 min (bands at 12 k-points) on 32 vCPUs, summing to 6.2 min.", "BoltzTraP2, band interpolation and Boltzmann transport (22 atoms, 20 bands, 177 irreducible k-points): 9 s on 4 vCPUs (AMD EPYC).", "BoltzTraP2, band interpolation and search for valleys (22 atoms, 20 bands, 177 irreducible k-points): 4 s on 4 vCPUs (AMD EPYC).", "Together these used 4.8 vCPU-hours."]}}